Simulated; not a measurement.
{"material": "amorphous C₆₉Si₃₁ at 2.896 g/cm³", "nominal_atomic_percent": {"C": 69.0, "Si": 31.0}, "how_its_cells_were_made": "Learned potentials (NEPs) cooled 6 melts of about 100 atoms (starting temperature 4000 to 4400 K) at 9.1 to 150 K/ps, at the stated density. Of several coolings of each, the amorphous one of lowest energy was annealed by the learned potential PET-MAD. The amorphous ones were 2 from NEP89 and 2 from the NEP fitted to PBEsol. VASP, in r²SCAN+rVV10 without spin, then relaxed each glass's atoms at 0 K. Springs hindered gas molecules from forming while it was hot. The density is an input. So fast a quench leaves far more dangling bonds than a real film has, and the composition may really crystallise or unmix.", "cell": "Number 3 of 4. One cell's values scatter about the glass's.", "atoms_in_the_cell": {"C": 69, "Si": 31}, "structure": {"method": "A learned potential's quench, last relaxed in r²SCAN+rVV10 by our DFT code.", "cubic_cell_side_angstrom": 9.914, "positions_angstrom": {"C": [[3.1, 8.17, 4.79], [2.81, 4.83, 3.76], [8.42, 5.59, 3.76], [5.88, 4.21, 4.39], [4.96, 1.21, 8.21], [7.77, 3.02, 0.05], [0.77, 3.39, 3.33], [8.37, 9.62, 3.77], [7.74, 9.0, 0.23], [6.55, 7.77, 2.0], [6.11, 5.05, 3.24], [1.53, 4.35, 4.03], [1.2, 0.81, 8.06], [7.07, 9.49, 7.0], [1.56, 8.85, 1.88], [3.25, 5.73, 4.84], [2.12, 5.83, 5.85], [2.38, 7.93, 1.22], [7.57, 1.56, 0.46], [3.64, 7.02, 4.21], [6.34, 1.49, 1.38], [3.63, 4.66, 2.59], [9.54, 5.57, 7.04], [0.13, 8.48, 6.16], [0.49, 6.35, 1.58], [5.42, 8.01, 2.8], [8.62, 4.69, 4.83], [9.35, 5.57, 0.82], [3.25, 9.89, 0.18], [2.29, 5.21, 7.29], [1.87, 3.8, 0.24], [2.44, 2.69, 9.22], [7.38, 7.99, 6.38], [4.9, 5.58, 2.58], [8.16, 0.36, 7.95], [7.91, 0.35, 9.45], [5.42, 2.79, 4.0], [4.05, 0.32, 7.28], [8.47, 7.82, 9.87], [3.52, 8.5, 0.59], [4.63, 6.95, 3.22], [1.35, 1.66, 9.21], [3.22, 1.34, 2.8], [5.07, 9.45, 2.64], [1.07, 5.06, 5.19], [9.3, 9.64, 2.7], [0.36, 8.58, 2.49], [7.4, 0.63, 4.1], [3.94, 0.12, 3.21], [5.97, 0.09, 1.69], [3.37, 9.47, 4.39], [4.4, 3.27, 6.38], [8.28, 6.64, 0.71], [8.7, 3.4, 8.78], [6.81, 8.96, 1.28], [7.07, 2.47, 6.5], [0.04, 7.18, 2.68], [7.27, 6.56, 1.71], [9.51, 7.94, 8.85], [9.74, 5.09, 5.69], [7.35, 5.49, 2.76], [0.78, 1.43, 0.61], [2.38, 7.9, 7.84], [9.13, 6.82, 3.72], [9.7, 2.09, 5.88], [0.9, 5.45, 7.96], [1.76, 6.65, 0.87], [4.79, 2.12, 5.26], [5.2, 2.49, 0.98]], "Si": [[2.75, 3.39, 7.34], [8.68, 8.23, 4.92], [1.44, 1.75, 6.39], [0.8, 3.03, 1.59], [2.95, 5.14, 0.85], [8.96, 7.31, 7.19], [3.74, 6.63, 7.92], [0.26, 4.44, 9.36], [9.11, 0.72, 1.14], [7.02, 2.1, 3.12], [1.81, 7.73, 6.08], [8.61, 2.11, 7.32], [3.41, 0.93, 5.57], [1.18, 7.02, 8.95], [5.67, 2.78, 7.63], [9.23, 2.85, 4.33], [2.16, 0.58, 1.56], [8.57, 3.91, 1.59], [7.84, 4.95, 7.82], [4.23, 2.83, 2.54], [4.07, 1.59, 9.74], [4.77, 4.96, 5.63], [5.3, 5.74, 0.66], [6.08, 6.56, 6.84], [6.03, 3.73, 9.75], [2.7, 9.61, 8.32], [5.54, 9.4, 8.01], [4.92, 7.73, 9.59], [7.17, 4.1, 5.75], [6.51, 0.94, 5.68], [9.8, 9.48, 7.77]]}}, "density": {"method": "It's an input.", "g_per_cm3": 2.9}, "pressure": {"method": "The static pressure at that density, in r²SCAN+rVV10 by our DFT code.", "known_error": "It was within 1.5 GPa of VASP's in 19 films. It depends on the quench, and isn't a prediction of a deposited film's stress.", "gpa": 7.6}, "thermal_conductivity": {"method": "Calculated by the harmonic theory of Allen and Feldman, in r²SCAN+rVV10 without spin, by our plane-wave PAW DFT code. That relaxed the cell's atoms again at its volume, to 0.003 eV/Å, and found its force constants by perturbation theory, at 500 eV and the k-point (¼, ¼, ¼). They were interpolated to 4×4×4 wavevectors. The long-ranged forces of the Born charges are left out in this cell, where the filled and empty levels at that k-point, which may be a defect's, lie within 0.5 eV, and the levels there are smeared by 0.05 eV. A mode's diffusivity sums its couplings to the others by the heat flux, and we gave that sum's delta function a Gaussian's standard deviation of 2.1 meV, which is four spacings of the lower half of the modes. The modes have Bose–Einstein statistics, and the structure is frozen at every temperature. Anharmonicity, the long free paths of sound waves, any electrons' heat and a film's interfaces are left out.", "known_error": "It failed its check, and can read far too low. For 17 films of silicon nitride, silicon and carbon at room temperature, it gave a median 0.7 of the measured value, and 0.4 to 1.0 for eight in ten. It told them apart no better than one constant does. Hydrogenated silicon came out at a third of the measured value, and a bulk diamond-like carbon at under a tenth. Three carbon films read 0.8 to 1.5 at room temperature, and 0.4 to 0.9 at 100 K.", "cautions": ["Some of these results are doubtful; see the notes after them."], "at_300_k_w_per_m_k": 1.21, "along_x_y_and_z_at_300_k_w_per_m_k": [1.24, 1.23, 1.16], "by_temperature_w_per_m_k": {"100 K": 0.437, "150 K": 0.721, "200 K": 0.938, "250 K": 1.1, "300 K": 1.21, "400 K": 1.36, "500 K": 1.45, "600 K": 1.5}, "notes_on_the_results": {"cautions": ["In this cell, halving or doubling the Gaussian changes the value at 100 K by 13%."]}}, "notes_on_the_results": {"remarks": ["2 of the 6 melts ended with crystallites or stacked layers, and are left out."]}, "run_times": ["r²SCAN+rVV10 relaxation, perturbation theory and Allen–Feldman sums in our DFT code (100 atoms): 319 s on 16 vCPUs (AMD EPYC)."]}